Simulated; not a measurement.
{"formula": "Ag2HgI3Br", "space_group": "Cm", "property": "electric field gradients and quadrupole couplings", "method": {"name": "r²SCAN+rVV10", "program": "dft", "known_error": "These runs use's own PAW data, which differ from the ground state's."}, "notes": ["The gradients are for atoms at rest. Vzz is the tensor's principal value of largest size. A coupling is the size of eQVzz/h, for the isotope's tabulated quadrupole moment Q (Stone, IAEA, INDC(NDS)-0833, 2021). A site's number counts its element's sites in the structure's order.", "Spin–orbit coupling is left out, which can move the gradients at and beside Hg and I. In our tests it moved some heavy elements' by next to nothing, and Bi's in Bi₂Se₃ by over half.", "We haven't compared a gradient at Hg with measurement, so the known error doesn't cover it.", "The remaining notes are on the crystal's structure and ground state.", "r²SCAN+rVV10 puts Cu's and Ag's filled d levels too high, so such a compound's gap is typically 1 to 2 eV too narrow, and can close.", "With spin–orbit coupling a gap in r²SCAN+rVV10 is usually too narrow, so it needn't be nearer the real one than the gap without."], "caution": "Some of these results are doubtful; see the notes after them.", "values": {"sites": {"Ag": {"Vzz_1e21_V_per_m2": -1.87, "asymmetry": 0.44}, "Hg": {"Vzz_1e21_V_per_m2": 12.6, "asymmetry": 0.4, "Vzz_axis": "at 15° to its shortest bond (to Br)", "isotope": "201Hg", "quadrupole_coupling_size_MHz": 118, "highest_NQR_line_MHz": 60.7}, "I1": {"Vzz_1e21_V_per_m2": 35.5, "asymmetry": 0.89, "isotope": "127I", "quadrupole_coupling_size_MHz": 591, "highest_NQR_line_MHz": 159}, "I2": {"Vzz_1e21_V_per_m2": 35.4, "asymmetry": 0.48, "isotope": "127I", "quadrupole_coupling_size_MHz": 590, "highest_NQR_line_MHz": 170}, "Br": {"Vzz_1e21_V_per_m2": -14.3, "asymmetry": 1.0, "isotope": "79Br", "quadrupole_coupling_size_MHz": 106, "highest_NQR_line_MHz": 61.4}}}, "structure": {"cell": {"a": 8.852, "b": 8.912, "c": 6.228, "beta": 91.08}, "sites": [["Ag", "4b", 0, 0.2334, 0], ["Hg", "2a", 0.2642, 0, 0.508], ["I", "2a", 0.5174, 0, 0.2446], ["I", "4b", 0.2452, 0.2746, 0.7219], ["Br", "2a", 0.9976, 0, 0.2687]], "relaxed_in": "r²SCAN+rVV10", "starting_structure": "a calculated one from the Open Quantum Materials Database"}, "ground_state": {"method": "r²SCAN+rVV10", "program": "dft", "energy_above_hull_meV_per_atom": 23, "magnetic_order": "none"}, "notes_on_the_results": {"notes": ["Where the asymmetry is near 1, Vzz's sign and axis say little."]}, "run_times": {"this_property": ["r²SCAN+rVV10 single point with electric field gradients (7 atoms, 144 k-points): 78 s on 4 vCPUs (Intel Xeon)."]}}